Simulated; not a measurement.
{"material": "amorphous B₀.₈Nb₀.₂O₁.₇ on Si", "family": "amorphous insulators on silicon, germanium and other cubic channels", "design": {"channel": "Si", "host": "B", "guest": "Nb", "share": 0.2, "nitrogen": 0}, "what": "one periodic stack of amorphous B₀.₈Nb₀.₂O₁.₇ and Si(001), with two interfaces", "formula": "Nb10B40O101Si88", "method": "A stack is periodic, with two abrupt interfaces on Si(001), and has no native oxide, interlayer, hydrogen or fixed charge. The insulator has just enough extra anions to take the electrons of the faces' cut bonds. The insulator was melted and quenched between the faces by the learned potential PET-MAD, with every mass set to 25 u, under restraints that keep the channel whole, its back bonds free of anions, the anions apart and the film unpolarised. Then r²SCAN relaxed it for up to about eight steps at one k-point, with the channel's inner planes held, and lined up the two sides by the potentials at their atoms. The insulator's edges are medians over 6 cells of the glass alone, which PET-MAD quenched and r²SCAN relaxed. They are from PBE0 with 1/ε∞ of exact exchange, in one snapshot of PET-MAD's zero-point and 300 K vibrations. The channel's edges are HSE06's at r²SCAN's lattice, with the valence edge raised as spin–orbit coupling raises r²SCAN's. The code is our DFT code, but for the channel's lattice and spin–orbit shift and the glass's ε∞, which are VASP's.", "check_against_measurements": {"summary": "This method failed its check, against internal photoemission from one group on 12 channels and photoemission from seven groups on silicon. Between channels, a change in the insulator's conduction edge over the channel's valence edge was 0.68 eV off (root mean square), where 0.5 was allowed and predicting no change gives 0.70. A change of insulator was 0.69 eV off for electrons, against 0.64, and 0.87 for holes, against 0.92. Without silica, both were about twice as far off as predicting no change. Against internal photoemission, the conduction edges of insulators other than silica lay 0.5 eV too low on silicon, on average, and 0.5 eV too high on germanium. Barriers for holes were 0.7 eV too high on average, and Al₂O₃'s and HfO₂'s on silicon 0.9 to 2.3 eV too high. Nine of the alloy channels weren't compared, SiGe among them. The channel's gap, which the barrier for electrons subtracts, is unchecked, as are the density, the permittivity and the bonds.", "properties": {}}, "caveats": ["The potential feels no long-range field, and it sets where the ions near the interface end up, and so the interface's dipole. Melting eight pairs again in r²SCAN moved their mean barriers by up to 0.7 eV, and the standard errors leave that out.", "A stack has a gap if r²SCAN gives it over 0.3 eV at its one k-point. The others are averaged in, and the mean is unsound if they are the majority.", "By our own rule, a cell is partly crystallised if its cations' strongest Bragg peak is over half a perfect crystal's. Glassy ones have 0.15 to 0.4 of it, and some lie between.", "The hybrid's gaps of these glasses can miss those of real films by about 2 eV either way. Silica's is 9.9 eV against a measured 8.9 (Afanas'ev and Stesmans, 2000)."], "this_stack": {"electron_barrier_ev": null, "hole_barrier_ev": null, "r2scan_gap_at_one_k_point_ev": 0.136}, "mean_of_all_stacks": {"electron_barrier_ev": null, "hole_barrier_ev": null, "percent_with_a_gap": 30.0}, "partly_crystallised": false, "strongest_bragg_peak_of_the_cations": 0.12, "mean_atom_of_the_channel_faces": {"bonds_to_insulator_anions": 2.062, "bonds_to_insulator_cations": 0.0, "bonds_along_the_face": 0.0, "share_with_under_four_bonds": 0.0}, "largest_force_left_ev_angstrom": 0.064, "quench_ps": 14.1, "structure_from_learned_potential": {"lattice_angstrom": [[10.88, 0.0, 0.0], [0.0, 10.88, 0.0], [0.0, 0.0, 34.928]], "sites_fractional": [["Si", 0.0186, 0.0231, 0.3888], ["Si", 0.2263, 0.2274, 0.3891], ["Si", 0.9728, 0.4732, 0.3869], ["Si", 0.2741, 0.7803, 0.388], ["Si", 0.4844, 0.9837, 0.3912], ["Si", 0.7629, 0.272, 0.3902], ["Si", 0.5212, 0.5211, 0.3867], ["Si", 0.7274, 0.7246, 0.3876], ["Si", 0.1216, 0.3705, 0.3501], ["Si", 0.3753, 0.1242, 0.3518], ["Si", 0.126, 0.88, 0.3505], ["Si", 0.3751, 0.6295, 0.3506], ["Si", 0.6267, 0.3773, 0.3493], ["Si", 0.8727, 0.1286, 0.3513], ["Si", 0.6228, 0.8742, 0.3511], ["Si", 0.8718, 0.6212, 0.3495], ["Si", 0.9977, 0.2484, 0.3108], ["Si", 0.2516, 0.0019, 0.3112], ["Si", 0.0002, 0.7505, 0.3126], ["Si", 0.2492, 0.4999, 0.3127], ["Si", 0.4989, 0.25, 0.3124], ["Si", 0.7499, 0.9995, 0.3126], ["Si", 0.4999, 0.7514, 0.311], ["Si", 0.7499, 0.4992, 0.31], ["Si", 0.125, 0.125, 0.2725], ["Si", 0.375, 0.375, 0.2725], ["Si", 0.125, 0.625, 0.2725], ["Si", 0.375, 0.875, 0.2725], ["Si", 0.625, 0.125, 0.2725], ["Si", 0.875, 0.375, 0.2725], ["Si", 0.625, 0.625, 0.2725], ["Si", 0.875, 0.875, 0.2725], ["Si", 0.0, 0.0, 0.2336], ["Si", 0.25, 0.25, 0.2336], ["Si", 0.0, 0.5, 0.2336], ["Si", 0.25, 0.75, 0.2336], ["Si", 0.5, 0.0, 0.2336], ["Si", 0.75, 0.25, 0.2336], ["Si", 0.5, 0.5, 0.2336], ["Si", 0.75, 0.75, 0.2336], ["Si", 0.125, 0.375, 0.1947], ["Si", 0.375, 0.125, 0.1947], ["Si", 0.125, 0.875, 0.1947], ["Si", 0.375, 0.625, 0.1947], ["Si", 0.625, 0.375, 0.1947], ["Si", 0.875, 0.125, 0.1947], ["Si", 0.625, 0.875, 0.1947], ["Si", 0.875, 0.625, 0.1947], ["Si", 0.0, 0.25, 0.1557], ["Si", 0.25, 0.0, 0.1557], ["Si", 0.0, 0.75, 0.1557], ["Si", 0.25, 0.5, 0.1557], ["Si", 0.5, 0.25, 0.1557], ["Si", 0.75, 0.0, 0.1557], ["Si", 0.5, 0.75, 0.1557], ["Si", 0.75, 0.5, 0.1557], ["Si", 0.125, 0.125, 0.1168], ["Si", 0.375, 0.375, 0.1168], ["Si", 0.125, 0.625, 0.1168], ["Si", 0.375, 0.875, 0.1168], ["Si", 0.625, 0.125, 0.1168], ["Si", 0.875, 0.375, 0.1168], ["Si", 0.625, 0.625, 0.1168], ["Si", 0.875, 0.875, 0.1168], ["Si", 0.9976, 0.0033, 0.076], ["Si", 0.2464, 0.2488, 0.0775], ["Si", 0.9996, 0.4999, 0.0781], ["Si", 0.2517, 0.7483, 0.0779], ["Si", 0.5033, 0.999, 0.0785], ["Si", 0.7452, 0.2505, 0.0769], ["Si", 0.5006, 0.5029, 0.076], ["Si", 0.752, 0.7453, 0.0771], ["Si", 0.1183, 0.3732, 0.0386], ["Si", 0.3789, 0.1245, 0.0407], ["Si", 0.1286, 0.8748, 0.0393], ["Si", 0.3687, 0.6222, 0.0366], ["Si", 0.6241, 0.3751, 0.0361], ["Si", 0.8645, 0.1261, 0.0365], ["Si", 0.619, 0.8654, 0.0399], ["Si", 0.8811, 0.6241, 0.0372], ["Si", 0.9714, 0.273, 0.999], ["Si", 0.2765, 0.9807, 0.0026], ["Si", 0.038, 0.7229, 0.0003], ["Si", 0.2385, 0.4954, 0.9975], ["Si", 0.4601, 0.2805, 0.0012], ["Si", 0.7481, 0.9785, 0.001], ["Si", 0.4727, 0.7692, 0.9984], ["Si", 0.7719, 0.4824, 0.9989], ["B", 0.3494, 0.5294, 0.4956], ["B", 0.5981, 0.518, 0.609], ["O", 0.0635, 0.2637, 0.7069], ["B", 0.7244, 0.2787, 0.9086], ["O", 0.5903, 0.6468, 0.746], ["O", 0.8781, 0.9695, 0.6041], ["O", 0.6075, 0.1526, 0.6673], ["O", 0.6379, 0.524, 0.5723], ["B", 0.0299, 0.2276, 0.557], ["B", 0.1169, 0.4368, 0.5658], ["B", 0.6139, 0.4685, 0.8921], ["O", 0.3124, 0.793, 0.8113], ["O", 0.37, 0.3946, 0.8296], ["O", 0.168, 0.4103, 0.8038], ["O", 0.8158, 0.1985, 0.7954], ["O", 0.3516, 0.1916, 0.6513], ["O", 0.8703, 0.3728, 0.4008], ["O", 0.9088, 0.9743, 0.5386], ["B", 0.246, 0.3999, 0.9232], ["B", 0.2279, 0.6648, 0.4592], ["Nb", 0.7309, 0.3201, 0.824], ["O", 0.2107, 0.5018, 0.5823], ["Nb", 0.6616, 0.0989, 0.4694], ["B", 0.9983, 0.9977, 0.8969], ["O", 0.2618, 0.3459, 0.7185], ["O", 0.6974, 0.2197, 0.428], ["Nb", 0.5122, 0.2696, 0.6476], ["B", 0.4189, 0.2584, 0.9255], ["O", 0.5564, 0.6257, 0.6252], ["Nb", 0.507, 0.0869, 0.8622], ["B", 0.0682, 0.354, 0.8752], ["B", 0.2379, 0.7395, 0.7846], ["O", 0.5376, 0.9707, 0.6175], ["B", 0.802, 0.2606, 0.53], ["B", 0.6765, 0.8865, 0.7541], ["O", 0.8659, 0.127, 0.733], ["O", 0.8051, 0.6567, 0.7327], ["O", 0.7076, 0.0067, 0.5621], ["B", 0.2852, 0.583, 0.5634], ["O", 0.0114, 0.7754, 0.9559], ["O", 0.2221, 0.1292, 0.7012], ["Nb", 0.097, 0.1144, 0.8285], ["B", 0.8464, 0.9922, 0.6411], ["O", 0.0933, 0.061, 0.9136], ["O", 0.5838, 0.1892, 0.8299], ["B", 0.329, 0.1045, 0.6783], ["B", 0.1412, 0.5337, 0.8001], ["O", 0.6648, 0.6086, 0.6838], ["O", 0.4117, 0.4481, 0.7545], ["O", 0.3899, 0.9711, 0.5552], ["O", 0.2089, 0.0642, 0.9694], ["O", 0.2101, 0.7335, 0.4273], ["O", 0.4042, 0.0098, 0.6858], ["O", 0.3561, 0.3845, 0.9975], ["B", 0.7246, 0.4592, 0.5526], ["O", 0.9123, 0.2626, 0.5491], ["O", 0.8551, 0.8896, 0.9827], ["O", 0.4792, 0.2207, 0.9575], ["B", 0.6869, 0.6387, 0.7209], ["O", 0.3556, 0.5373, 0.5339], ["O", 0.5175, 0.6459, 0.8084], ["O", 0.5849, 0.5794, 0.9078], ["O", 0.8224, 0.5255, 0.54], ["O", 0.3416, 0.6329, 0.472], ["O", 0.2031, 0.4711, 0.951], ["Nb", 0.5713, 0.9569, 0.6731], ["B", 0.3111, 0.9121, 0.8227], ["O", 0.1715, 0.344, 0.8964], ["Nb", 0.2575, 0.8756, 0.5752], ["O", 0.0165, 0.1219, 0.7798], ["O", 0.4087, 0.175, 0.8954], ["O", 0.1232, 0.1243, 0.4033], ["O", 0.5561, 0.0943, 0.5096], ["O", 0.8732, 0.3789, 0.9826], ["B", 0.1879, 0.2537, 0.7083], ["O", 0.804, 0.7902, 0.4223], ["O", 0.7355, 0.1863, 0.9349], ["O", 0.6247, 0.6219, 0.4023], ["O", 0.2458, 0.2161, 0.8212], ["O", 0.4655, 0.3637, 0.6938], ["O", 0.2251, 0.6144, 0.7862], ["B", 0.2612, 0.34, 0.8184], ["O", 0.5347, 0.7055, 0.9602], ["O", 0.1116, 0.3127, 0.5706], ["O", 0.3697, 0.3713, 0.9206], ["O", 0.7024, 0.5624, 0.9654], ["O", 0.0397, 0.5339, 0.4238], ["O", 0.9875, 0.7522, 0.7492], ["B", 0.8943, 0.1497, 0.7703], ["O", 0.1276, 0.6202, 0.4787], ["O", 0.1408, 0.6197, 0.9961], ["O", 0.4503, 0.4443, 0.42], ["O", 0.6294, 0.3872, 0.7837], ["B", 0.0329, 0.5573, 0.4621], ["O", 0.5973, 0.4094, 0.6285], ["O", 0.3755, 0.8792, 0.9846], ["O", 0.6607, 0.0078, 0.9637], ["O", 0.2238, 0.9229, 0.6208], ["Nb", 0.4927, 0.4749, 0.801], ["O", 0.6182, 0.9532, 0.7276], ["Nb", 0.0118, 0.0926, 0.7053], ["O", 0.1149, 0.9032, 0.5439], ["O", 0.2885, 0.296, 0.426], ["O", 0.0338, 0.1988, 0.9623], ["B", 0.8393, 0.9025, 0.4367], ["O", 0.9466, 0.9578, 0.4247], ["O", 0.8495, 0.4468, 0.8217], ["B", 0.959, 0.4926, 0.8337], ["B", 0.3826, 0.3836, 0.7215], ["B", 0.3622, 0.3856, 0.4411], ["B", 0.586, 0.6715, 0.6601], ["O", 0.024, 0.5681, 0.8095], ["B", 0.8272, 0.9818, 0.5684], ["B", 0.0799, 0.8313, 0.7418], ["O", 0.7481, 0.9506, 0.6595], ["O", 0.2069, 0.9802, 0.8205], ["B", 0.0311, 0.9964, 0.5455], ["O", 0.5136, 0.2044, 0.592], ["O", 0.0317, 0.2516, 0.855], ["B", 0.9324, 0.5114, 0.5227], ["O", 0.7821, 0.191, 0.4988], ["O", 0.6076, 0.4444, 0.8532], ["O", 0.7641, 0.9597, 0.462], ["O", 0.9919, 0.0061, 0.858], ["O", 0.076, 0.1117, 0.5528], ["O", 0.6509, 0.3763, 0.9168], ["B", 0.8629, 0.7598, 0.7455], ["O", 0.6116, 0.8288, 0.7837], ["O", 0.038, 0.4996, 0.5428], ["B", 0.1108, 0.1083, 0.9498], ["O", 0.0598, 0.9347, 0.72], ["O", 0.7108, 0.3378, 0.5433], ["O", 0.2912, 0.7033, 0.5733], ["O", 0.9359, 0.5182, 0.4832], ["O", 0.1949, 0.8109, 0.7555], ["O", 0.6249, 0.0368, 0.8978], ["O", 0.9359, 0.0658, 0.6598], ["O", 0.7782, 0.268, 0.8739], ["O", 0.5418, 0.0353, 0.4303], ["Nb", 0.5381, 0.053, 0.5705], ["B", 0.9271, 0.8663, 0.9516], ["B", 0.6749, 0.0774, 0.9325], ["O", 0.4168, 0.9619, 0.8379], ["B", 0.5755, 0.7106, 0.78], ["O", 0.9155, 0.9314, 0.9179], ["O", 0.0094, 0.4631, 0.8687], ["O", 0.5449, 0.786, 0.6707], ["B", 0.6072, 0.6144, 0.9454], ["O", 0.3464, 0.4158, 0.4787], ["O", 0.3785, 0.8804, 0.4002], ["O", 0.8025, 0.8677, 0.7528]]}, "structure_after_r2scan": {"lattice_angstrom": [[10.88, 0.0, 0.0], [0.0, 10.88, 0.0], [0.0, 0.0, 34.928]], "sites_fractional": [["Si", 0.0236, 0.0245, 0.3886], ["Si", 0.2277, 0.2288, 0.3906], ["Si", 0.9737, 0.4735, 0.3878], ["Si", 0.2725, 0.7845, 0.3862], ["Si", 0.4822, 0.9804, 0.3895], ["Si", 0.7668, 0.275, 0.3879], ["Si", 0.5236, 0.5207, 0.3869], ["Si", 0.7286, 0.7206, 0.3875], ["Si", 0.1235, 0.3715, 0.3514], ["Si", 0.3757, 0.1267, 0.3524], ["Si", 0.1269, 0.8837, 0.3489], ["Si", 0.3751, 0.6291, 0.3516], ["Si", 0.6275, 0.3793, 0.3487], ["Si", 0.8752, 0.1278, 0.3515], ["Si", 0.6245, 0.872, 0.3514], ["Si", 0.8741, 0.6206, 0.3497], ["Si", 0.9996, 0.2497, 0.3111], ["Si", 0.2537, 0.0049, 0.3106], ["Si", 0.0005, 0.7511, 0.3122], ["Si", 0.25, 0.5, 0.3128], ["Si", 0.4995, 0.2505, 0.3121], ["Si", 0.7505, 0.9993, 0.3127], ["Si", 0.4998, 0.7503, 0.3112], ["Si", 0.7518, 0.5003, 0.3096], ["Si", 0.125, 0.125, 0.2725], ["Si", 0.375, 0.375, 0.2725], ["Si", 0.125, 0.625, 0.2725], ["Si", 0.375, 0.875, 0.2725], ["Si", 0.625, 0.125, 0.2725], ["Si", 0.875, 0.375, 0.2725], ["Si", 0.625, 0.625, 0.2725], ["Si", 0.875, 0.875, 0.2725], ["Si", 0.0, 0.0, 0.2336], ["Si", 0.25, 0.25, 0.2336], ["Si", 0.0, 0.5, 0.2336], ["Si", 0.25, 0.75, 0.2336], ["Si", 0.5, 0.0, 0.2336], ["Si", 0.75, 0.25, 0.2336], ["Si", 0.5, 0.5, 0.2336], ["Si", 0.75, 0.75, 0.2336], ["Si", 0.125, 0.375, 0.1947], ["Si", 0.375, 0.125, 0.1947], ["Si", 0.125, 0.875, 0.1947], ["Si", 0.375, 0.625, 0.1947], ["Si", 0.625, 0.375, 0.1947], ["Si", 0.875, 0.125, 0.1947], ["Si", 0.625, 0.875, 0.1947], ["Si", 0.875, 0.625, 0.1947], ["Si", 0.0, 0.25, 0.1557], ["Si", 0.25, 0.0, 0.1557], ["Si", 0.0, 0.75, 0.1557], ["Si", 0.25, 0.5, 0.1557], ["Si", 0.5, 0.25, 0.1557], ["Si", 0.75, 0.0, 0.1557], ["Si", 0.5, 0.75, 0.1557], ["Si", 0.75, 0.5, 0.1557], ["Si", 0.125, 0.125, 0.1168], ["Si", 0.375, 0.375, 0.1168], ["Si", 0.125, 0.625, 0.1168], ["Si", 0.375, 0.875, 0.1168], ["Si", 0.625, 0.125, 0.1168], ["Si", 0.875, 0.375, 0.1168], ["Si", 0.625, 0.625, 0.1168], ["Si", 0.875, 0.875, 0.1168], ["Si", 0.9984, 0.0031, 0.0769], ["Si", 0.2469, 0.2483, 0.0778], ["Si", 0.9987, 0.5004, 0.0784], ["Si", 0.2516, 0.749, 0.0783], ["Si", 0.5031, 0.9989, 0.0789], ["Si", 0.7456, 0.2513, 0.0778], ["Si", 0.5012, 0.5027, 0.0767], ["Si", 0.7514, 0.7464, 0.0774], ["Si", 0.1189, 0.3739, 0.0395], ["Si", 0.3793, 0.1233, 0.0408], ["Si", 0.1278, 0.8757, 0.0399], ["Si", 0.3706, 0.623, 0.0377], ["Si", 0.625, 0.3756, 0.0371], ["Si", 0.8672, 0.128, 0.0382], ["Si", 0.6187, 0.8664, 0.04], ["Si", 0.8796, 0.6254, 0.0377], ["Si", 0.9727, 0.2742, 0.001], ["Si", 0.2777, 0.9782, 0.0037], ["Si", 0.0377, 0.7228, 0.002], ["Si", 0.24, 0.4973, 0.9998], ["Si", 0.4616, 0.2812, 0.0031], ["Si", 0.7495, 0.9845, 0.0035], ["Si", 0.4744, 0.767, 0.9995], ["Si", 0.7724, 0.4821, 0.0003], ["B", 0.3629, 0.548, 0.4884], ["B", 0.6042, 0.5053, 0.5993], ["O", 0.0784, 0.2405, 0.7089], ["B", 0.7332, 0.289, 0.9079], ["O", 0.6242, 0.6232, 0.734], ["O", 0.8733, 0.0335, 0.5969], ["O", 0.6192, 0.1418, 0.6573], ["O", 0.6543, 0.5211, 0.5644], ["B", 0.0518, 0.2237, 0.5436], ["B", 0.1632, 0.42, 0.5573], ["B", 0.6203, 0.4752, 0.8893], ["O", 0.3334, 0.7948, 0.8166], ["O", 0.398, 0.3799, 0.8236], ["O", 0.1893, 0.4063, 0.8053], ["O", 0.8484, 0.2163, 0.7958], ["O", 0.3612, 0.1754, 0.6427], ["O", 0.8708, 0.3739, 0.4024], ["O", 0.9143, 0.9541, 0.5365], ["B", 0.2607, 0.4086, 0.9251], ["B", 0.227, 0.6681, 0.4533], ["Nb", 0.7558, 0.3337, 0.8246], ["O", 0.2735, 0.4668, 0.5692], ["Nb", 0.6673, 0.0975, 0.4634], ["B", 0.9955, 0.0018, 0.8992], ["O", 0.282, 0.3171, 0.7145], ["O", 0.7001, 0.2229, 0.4268], ["Nb", 0.5209, 0.2535, 0.637], ["B", 0.4375, 0.2766, 0.9259], ["O", 0.5525, 0.6072, 0.6168], ["Nb", 0.5253, 0.0998, 0.8625], ["B", 0.0882, 0.3567, 0.8767], ["B", 0.2615, 0.7365, 0.7905], ["O", 0.5387, 0.9568, 0.6097], ["B", 0.8256, 0.2655, 0.5198], ["B", 0.7044, 0.8703, 0.7385], ["O", 0.8875, 0.1093, 0.7372], ["O", 0.8361, 0.6306, 0.7176], ["O", 0.7067, 0.9796, 0.5549], ["B", 0.312, 0.5818, 0.5576], ["O", 0.0077, 0.7763, 0.9577], ["O", 0.2297, 0.1097, 0.6914], ["Nb", 0.1104, 0.1092, 0.8336], ["B", 0.8486, 0.002, 0.6336], ["O", 0.0924, 0.0645, 0.9149], ["O", 0.6196, 0.1947, 0.832], ["B", 0.3392, 0.0868, 0.6692], ["B", 0.1711, 0.5311, 0.8024], ["O", 0.6862, 0.5956, 0.67], ["O", 0.4328, 0.4306, 0.7459], ["O", 0.3986, 0.9415, 0.5474], ["O", 0.2107, 0.0613, 0.9701], ["O", 0.1942, 0.7416, 0.4241], ["O", 0.4169, 0.9963, 0.6788], ["O", 0.3567, 0.3835, 0.9991], ["B", 0.7522, 0.4624, 0.5477], ["O", 0.9416, 0.2785, 0.5359], ["O", 0.8537, 0.8935, 0.9847], ["O", 0.4858, 0.2289, 0.9582], ["B", 0.7156, 0.6173, 0.707], ["O", 0.3778, 0.5938, 0.5244], ["O", 0.5362, 0.6388, 0.7945], ["O", 0.5939, 0.5841, 0.9065], ["O", 0.8616, 0.5219, 0.5497], ["O", 0.346, 0.6347, 0.4595], ["O", 0.2107, 0.4757, 0.9524], ["Nb", 0.5798, 0.9398, 0.6612], ["B", 0.33, 0.9139, 0.8291], ["O", 0.1902, 0.3466, 0.8983], ["Nb", 0.2634, 0.8587, 0.5706], ["O", 0.0377, 0.1118, 0.7843], ["O", 0.4333, 0.1995, 0.8936], ["O", 0.1255, 0.125, 0.4054], ["O", 0.5583, 0.098, 0.5057], ["O", 0.8743, 0.3791, 0.984], ["B", 0.2026, 0.2297, 0.7039], ["O", 0.8114, 0.7828, 0.422], ["O", 0.7458, 0.1946, 0.9332], ["O", 0.6261, 0.6203, 0.4041], ["O", 0.2617, 0.2091, 0.8227], ["O", 0.477, 0.3496, 0.6841], ["O", 0.2621, 0.6091, 0.7909], ["B", 0.2829, 0.3304, 0.8173], ["O", 0.536, 0.7006, 0.9611], ["O", 0.1473, 0.2954, 0.5564], ["O", 0.3861, 0.3894, 0.9222], ["O", 0.7037, 0.5558, 0.9649], ["O", 0.0354, 0.5313, 0.4262], ["O", 0.0127, 0.7265, 0.7404], ["B", 0.9203, 0.1481, 0.7732], ["O", 0.1387, 0.6211, 0.4777], ["O", 0.141, 0.6213, 0.997], ["O", 0.458, 0.4343, 0.4195], ["O", 0.6518, 0.3839, 0.7812], ["B", 0.0416, 0.5535, 0.4642], ["O", 0.6044, 0.3941, 0.6172], ["O", 0.3759, 0.8761, 0.9855], ["O", 0.6653, 0.0244, 0.9663], ["O", 0.2367, 0.9241, 0.6145], ["Nb", 0.5095, 0.4669, 0.7922], ["O", 0.6423, 0.9448, 0.7156], ["Nb", 0.0201, 0.0725, 0.7044], ["O", 0.1217, 0.8915, 0.5402], ["O", 0.2866, 0.298, 0.4288], ["O", 0.0378, 0.2009, 0.9644], ["B", 0.8458, 0.8972, 0.434], ["O", 0.9541, 0.9526, 0.4241], ["O", 0.8726, 0.4631, 0.8214], ["B", 0.9843, 0.4999, 0.8347], ["B", 0.4, 0.3635, 0.7132], ["B", 0.3668, 0.3858, 0.4414], ["B", 0.5949, 0.6556, 0.6499], ["O", 0.0575, 0.5738, 0.8121], ["B", 0.8278, 0.9882, 0.5625], ["B", 0.0989, 0.8159, 0.7423], ["O", 0.7569, 0.9331, 0.6465], ["O", 0.2205, 0.9722, 0.8331], ["B", 0.0364, 0.9843, 0.5391], ["O", 0.519, 0.186, 0.5829], ["O", 0.0505, 0.253, 0.8573], ["B", 0.9654, 0.5059, 0.5285], ["O", 0.7949, 0.1749, 0.496], ["O", 0.6254, 0.4556, 0.8501], ["O", 0.766, 0.9586, 0.4577], ["O", 0.9885, 0.0127, 0.8602], ["O", 0.0789, 0.1018, 0.5406], ["O", 0.6445, 0.3753, 0.9134], ["B", 0.8906, 0.7348, 0.7308], ["O", 0.6456, 0.8106, 0.7692], ["O", 0.0757, 0.5026, 0.5468], ["B", 0.1132, 0.11, 0.9516], ["O", 0.0823, 0.9233, 0.7219], ["O", 0.738, 0.3509, 0.5304], ["O", 0.2871, 0.6851, 0.5784], ["O", 0.9566, 0.5086, 0.4893], ["O", 0.2026, 0.805, 0.7635], ["O", 0.631, 0.0413, 0.8999], ["O", 0.9387, 0.0476, 0.6598], ["O", 0.8025, 0.2942, 0.8755], ["O", 0.5429, 0.0348, 0.4287], ["Nb", 0.5407, 0.0392, 0.5584], ["B", 0.9253, 0.8686, 0.9538], ["B", 0.6817, 0.0876, 0.934], ["O", 0.4383, 0.9711, 0.8383], ["B", 0.6047, 0.6946, 0.7662], ["O", 0.9142, 0.9351, 0.9202], ["O", 0.029, 0.4652, 0.8698], ["O", 0.555, 0.7673, 0.6628], ["B", 0.6105, 0.6125, 0.9455], ["O", 0.3576, 0.4264, 0.4791], ["O", 0.3768, 0.8803, 0.4021], ["O", 0.829, 0.8439, 0.7339]]}, "definitions": "The barrier for holes is the channel's valence edge less the insulator's, and that for electrons is the insulator's conduction edge less the channel's. By our own rule, the glass's valence edge passes over one filled level for every 20 anions, which in oxides usually puts it 0.2 to 0.7 eV under the highest, and with nitrogen can put it further. Its conduction edge passes over up to as many empty levels that are spread over fewer than ten atoms.", "notes_on_the_results": {"why_null": "Most of this design's stacks have no gap, so charge can cross their interfaces and pin the line-up. The mean barriers are left null, as are those of each stack with no gap."}, "run_times": ["r²SCAN and HSE06 on the channel's crystal in our DFT code (8 atoms): 26 s on 16 vCPUs (Intel Xeon).", "melt, quench and vibrations of the glass with PET-MAD, 6 runs (119 atoms): 2,079 to 3,097 s each on 4 vCPUs (AMD EPYC, Intel Xeon).", "r²SCAN relaxation of the glass in our DFT code, 6 runs (119 atoms): 499 to 1,182 s each on 16 vCPUs (AMD EPYC, Intel Xeon).", "levels of the glass in our DFT code, once with HSE06 and twice with dielectric-dependent PBE0, 6 runs (119 atoms): 272 to 757 s each on 16 vCPUs (AMD EPYC, Intel Xeon).", "melt and quench of the insulator on the channel with PET-MAD, 10 runs (239 atoms): 668 to 5,794 s each on 16 vCPUs (AMD EPYC, Intel Xeon).", "r²SCAN relaxation of the stack in our DFT code, 10 runs (239 atoms): 198 to 500 s each on 16 vCPUs (AMD EPYC, Intel Xeon)."]}